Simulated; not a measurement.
{"step": "SiBr4* → SiBr3* + Br*", "face": "HfSi(210)", "about": "Part of a network of reactions for the thermal atomic layer deposition of HfSi on itself. The slab was cut from the crystal at rev-vdW-DF2's lattice (a = 6.878, b = 3.778, c = 5.234 Å), and is 6.0 Å thick, with its lowest 42% of atoms held and Si outermost. In rev-vdW-DF2 it had the lowest surface energy of 39 endings of 9 low-index faces that aren't polar, each in its smallest cell, at chemical potentials midway between those of the film's equilibria with its two neighbouring solids. In rev-vdW-DF2's tests of this slab with Cl, CO and an adatom, a finer k-mesh than the energies' moved an energy of adsorption by up to 0.004 eV (0.2%), a wider cell (where the site was the same) by 0.009 eV (0.5%), and more held layers by 0.07 eV (4.1%), where the percentages are of those energies' mean size.", "method": "Plane-wave PAW DFT in our DFT code. rev-vdW-DF2 made the structures and vibrations, from starts that learned potentials proposed, and r²SCAN+rVV10, optB88-vdW and RPBE are single points on those structures. optB88-vdW is close kin to rev-vdW-DF2, so their agreement shows little, and RPBE has no dispersion, so it binds large fragments too weakly. A star marks what is adsorbed. Each fragment is alone in its cell on a clean face, where a film that grows is crowded and rough. Energies are electronic, with no zero-point energy unless they say so. The slab is Hf24Si24, with its lowest 20 atoms held, in a cell of 1.07 nm² by 25 Å, with a dipole correction. Its k-mesh is 2×2 shifted for structures and 3×3 for energies, which are extrapolated from a Gaussian smearing of 0.2 eV. Each energy had a search for lower electronic states. rev-vdW-DF2's also tested for a magnet, and the other methods have spin only where it found one. Wavenumbers are with the slab held still, so by the reduced mass the stretch of a bond to one of its atoms is too low, by up to about half where that atom is much the lighter. Reactants and products are each at their lowest found, and apart, from runs that aren't among those timed here. For a metal complex that any cycle doses, a whole silane, H2, O2, O3 and N2O, that is only among the forms in which it lands from the gas. Free molecules and solids were relaxed in rev-vdW-DF2 too, in cells and meshes of their own, and each method has one cutoff for them and the slab. Atoms count as bonded within 1.22 times the sum of their covalent radii plus 0.1 Å, and hollows of different stacking aren't told apart.", "search": "The learned potential PET-MAD began 18 scans and 40 guesses with the bonds half made, and refined the lowest, which it also tried at 24 other places. Another learned potential climbed from 32 copies of the lowest tops. DFT tried 4 of the lowest paths, and a lower one may exist. Moves between sites and conformers are taken to be faster than the step. One calculator jumped between all these structures, which is the likely cause of any warning on its trajectory's energy.", "known_errors": ["Against 15 barriers of small molecules on Ru, Rh, Ir and NiAl, derived from measurements (three are those of functionals that match molecular beams, one of them RPBE), the mean absolute error was 0.41 eV (46% of the mean size) in rev-vdW-DF2, 0.50 (55%) in r²SCAN+rVV10, 0.35 (39%) in optB88-vdW and 0.16 (18%) in RPBE. On average rev-vdW-DF2 put the 7 from the gas 0.56 eV (77%) too low, the 5 splittings on the surface 0.29 eV (31%) too low and the 3 recombinations 0.28 eV (22%) too high. In rev-vdW-DF2, 29 differences between them of over 0.2 eV (0.87 on average) were 58% off, and 86% had the right sign. So rev-vdW-DF2 missed our pass mark (0.2 eV and 25%, with differences under 50% off and 85% right in sign). RPBE met it. Trends between faces are barely tested. No measured case had a halogen, a precursor or a large ligand, or was on Mo or a silicide.", "A random 162 steps were searched again on PET-MAD alone, about three times as hard and from another seed. In rev-vdW-DF2 its top was over 0.1 eV lower (about 14% of a typical barrier) in 24, and that much higher in 11. Only 10 of the lower ones were converged saddles that lead to the products, and those were at most 0.5 eV lower.", "As a test of the program alone, VASP made r²SCAN+rVV10 single points on the same structures for 1099 steps of smaller fragments without spin. Its barriers differed from our DFT code's by a mean 0.004 eV (0.6% of their mean size), and by at most 0.03."], "outcome": "The top is a saddle that was converged on DFT's forces, with a negative curvature along its mode. DFT relaxations from its two sides gave the structures before and after it. Those could stop at 0.05 eV/Å, so either may be a shelf and no true minimum.", "top_above_the_reactants_eV": {"rev-vdW-DF2": 0.11, "r²SCAN+rVV10": 0.21, "optB88-vdW": 0.11, "RPBE": 0.23, "range": "0.12 eV, 73% of their mean size (0.10 eV without RPBE)"}, "top_above_the_free_molecule_eV": {"rev-vdW-DF2": -0.8, "r²SCAN+rVV10": -0.67, "optB88-vdW": -0.89, "RPBE": 0.34, "range": "1.23 eV, 182% of their mean size (0.22 eV without RPBE)", "signs": "differ, but only by RPBE's"}, "reaction_energy_eV": {"rev-vdW-DF2": -2.45, "r²SCAN+rVV10": -2.43, "optB88-vdW": -2.48, "RPBE": -2.12, "range": "0.36 eV, 15% of their mean size (0.05 eV without RPBE)", "signs": "agree"}, "rates": {"about": "By transition-state theory, at kT/h over the highest in free energy of the top and the two sides, with no tunnelling, diffusion or count of equivalent paths. Where two fragments meet, a constant is per site, and is to be multiplied by both coverages. The adsorbate's atoms vibrate harmonically on a rigid slab, with imaginary modes and those under 50 cm⁻¹ raised to that, which understates the entropy of what is loosely bound.", "°C": [200, 300, 400], "forward": {"rev-vdW-DF2_zero_point_change_to_the_top_eV": -0.02, "rev-vdW-DF2_prefactor_over_the_top_at_300_°C_per_s": "4.6e+12", "log10_rate_constant_per_s": {"rev-vdW-DF2": [11.7, 11.9, 12.0], "r²SCAN+rVV10": [10.6, 11.0, 11.2], "optB88-vdW": [11.7, 11.9, 12.0], "RPBE": [10.4, 10.8, 11.1], "range": [1.3, 1.1, 0.9], "range_without_RPBE": [1.1, 0.9, 0.8]}}, "backward": {"rev-vdW-DF2_zero_point_change_to_the_top_eV": 0.0, "rev-vdW-DF2_prefactor_over_the_top_at_300_°C_per_s": "2.8e+12", "log10_rate_constant_per_s": {"rev-vdW-DF2": [-14.8, -10.0, -6.7], "r²SCAN+rVV10": [-15.7, -10.8, -7.4], "optB88-vdW": [-15.1, -10.3, -6.9], "RPBE": [-12.6, -8.3, -5.2], "range": [3.1, 2.5, 2.2], "range_without_RPBE": [0.9, 0.8, 0.7]}}, "from_the_gas": {"about": "Of an ideal gas that is trapped at every collision, and then either leaves or takes this step, on 15 sites a nm².", "collisions_per_site_and_s_at_10_Pa": [4300.0, 3900.0, 3600.0], "log10_chance_per_collision": {"rev-vdW-DF2": [0.0, 0.0, 0.0], "r²SCAN+rVV10": [0.0, 0.0, 0.0], "optB88-vdW": [0.0, 0.0, 0.0], "RPBE": [-7.8, -7.0, -6.4], "range": [7.8, 7.0, 6.4], "range_without_RPBE": [0.0, 0.0, 0.0]}}}, "in_rev-vdW-DF2": {"apart": {"SiBr4*": "Br to 1 Hf (×2)", "Br*": "Br to 1 Hf", "SiBr3*": "Si to 1 Hf; Br to 1 Hf (×2)"}, "along_the_path": {"before": {"eV_against_the_top_on_the_structures_mesh": -0.1, "parting_Si2–Br3_Å": 2.31, "bonded": "Br to 1 Hf (×2)"}, "top": {"eV_against_the_top_on_the_structures_mesh": 0.0, "parting_Si2–Br3_Å": 2.38, "bonded": "Br to 1 Hf (×2)"}, "after": {"eV_against_the_top_on_the_structures_mesh": -1.56, "parting_Si2–Br3_Å": 3.34, "bonded": "Si to 1 Si; Br to 1 Hf (×3)"}}, "at_the_top": {"bonds_to_the_slab_Å": {"Br3–Hf(s)": [2.78], "Br4–Hf(s)": [2.96]}, "own_bonds_Å": {"Br1–Si2": 2.25, "Si2–Br3": 2.38, "Si2–Br4": 2.35, "Si2–Br5": 2.29}, "bader_charge_e": -0.42, "bader_charges_e": {"Br1": -0.61, "Si2": 1.9, "Br3": -0.55, "Br4": -0.57, "Br5": -0.59}, "work_function_eV": {"clean": 4.4, "with_it": 4.52}, "d_band_centre_of_the_bonded_atoms_when_clean_eV": 1.42, "largest_move_of_a_slab_atom_Å": 0.09, "wavenumbers_cm-1": "52i 21 28 30 42 45 67 80 101 104 117 126 341 382 392", "structure_Å": "Br1 0.00 0.00 5.29; Si2 0.17 0.63 3.15; Br3 -2.09 0.46 2.41; Br4 1.40 -1.10 2.13; Br5 1.13 2.70 3.27; Hf(s) -1.93 0.37 -0.36; Hf(s) 1.10 -1.01 -0.81"}}, "notes": ["SiBr4* is taken as it lands from the gas, with no full bond from its Si to the slab. A form with one may be much lower, and may be the one in which it lands on another face.", "In RPBE the reactant lies above the free molecule at this structure, so that method's rates here mean little."], "run_times": ["a search for a fragment's poses with the learned potential PET-MAD (53 atoms): 343 s on 16 vCPUs (AMD EPYC).", "a search for a step's saddles with the learned potential PET-MAD (53 atoms): 712 s on 16 vCPUs (Intel Xeon).", "rev-vdW-DF2 search for a saddle and its ends in our DFT code, with the learned potential PET-MAD choosing the steps, 2 runs (53 atoms): 507 to 558 s each on 16 vCPUs (AMD EPYC).", "rev-vdW-DF2 relaxation of a slab in our DFT code (48 atoms): 69 s on 16 vCPUs (Intel Xeon).", "rev-vdW-DF2 single point on a slab in our DFT code, with a search for lower electronic states, 3 runs (48 to 53 atoms): 46 to 679 s each on 16 vCPUs (AMD EPYC, Intel Xeon).", "r²SCAN+rVV10 single point on a slab in our DFT code, with a search for lower electronic states, 2 runs (48 to 53 atoms): 94 to 139 s each on 16 vCPUs (AMD EPYC).", "optB88-vdW single point on a slab in our DFT code, with a search for lower electronic states, 2 runs (48 to 53 atoms): 55 to 176 s each on 16 vCPUs (Intel Xeon).", "RPBE single point on a slab in our DFT code, with a search for lower electronic states, 2 runs (48 to 53 atoms): 32 to 33 s each on 16 vCPUs (AMD EPYC).", "searches for saddles and their ends with a learned potential, and not DFT (53 atoms): 22 s on one shared H100.", "rev-vdW-DF2 force constants of an adsorbate by finite differences in our DFT code (53 atoms): 340 s on 16 vCPUs (AMD EPYC)."]}